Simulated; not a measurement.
{"formula": "Yb4Ru7Sb6", "space_group": "Im-3m", "property": "electric field gradients and quadrupole couplings", "method": {"name": "r²SCAN", "program": "dft", "known_error": "In our tests on 74 crystals, none a known magnet or with a U, 83 quadrupole couplings lay typically 10% from the measured ones, but small ones can be far off, and in four salts with nearly degenerate d orbitals Fe's Mössbauer splittings were mostly 1.6 to 3 times too large."}, "notes": ["The gradients are for atoms at rest. Vzz is the tensor's principal value of largest size. A coupling is the size of eQVzz/h, for the isotope's tabulated quadrupole moment Q (Stone, IAEA, INDC(NDS)-0833, 2021). A site's number counts its element's sites in the structure's order.", "Spin–orbit coupling is left out, which can move the gradients at and beside Yb and Sb. In our tests it moved some heavy elements' by next to nothing, and Bi's in Bi₂Se₃ by over half.", "The gradients are those of the magnetic state, whose order, uneven filling of the orbitals or slight distortion can give a site a gradient or an asymmetry that the structure's symmetry forbids. Where it makes a site's atoms differ, the largest is given. An NQR line leaves out the hyperfine field of that order, which would split it.", "The remaining notes are on the crystal's structure and ground state.", "r²SCAN binds trivalent Yb too weakly, by about 0.6 eV for each Yb atom beyond its usual error, and divalent YbCl₂ by 0.4, in our tests against measurement. It also puts Yb's filled 4f levels too high, which narrows the gap of a compound of divalent Yb or closes it.", "r²SCAN can give a metal moments that are too large, or that the real one lacks, and can choose the wrong order."], "caution": "The crystal's structure or ground state is in some doubt; see the notes after the results.", "structure": {"cell": {"a": 8.666}, "sites": [["Yb", "8c", 0.25, 0.25, 0.25], ["Ru", "2a", 0, 0, 0], ["Ru", "12d", 0.25, 0, 0.5], ["Sb", "12e", 0.3131, 0, 0]], "relaxed_in": "r²SCAN", "starting_structure": "a calculated one from the Open Quantum Materials Database"}, "values": {"sites": {"Yb": {"Vzz_1e21_V_per_m2": null}, "Ru1": {"Vzz_1e21_V_per_m2": 0.0}, "Ru2": {"Vzz_1e21_V_per_m2": 5.08, "asymmetry": 0.0, "isotope": "101Ru", "quadrupole_coupling_size_MHz": 56.5, "highest_NQR_line_MHz": 16.9}, "Sb": {"Vzz_1e21_V_per_m2": 1.26, "asymmetry": 0.0, "Vzz_axis": "along ⟨100⟩ (towards a neighbouring Ru)", "isotope": "121Sb", "quadrupole_coupling_size_MHz": 16.5, "highest_NQR_line_MHz": 4.96}}}, "ground_state": {"method": "r²SCAN", "program": "dft", "energy_above_hull_meV_per_atom": 28, "magnetic_order": "ferromagnetic"}, "notes_on_the_results": {"notes": ["In 10²¹ V/m², Vzz comes out as +7.14 (asymmetry 0.00) at Yb. That isn't given as a value, since the f shell may be partly filled, and this calculation can't be relied on for which of its orbitals are filled.", "Among the atoms of Sb, Vzz lies along 3 different directions.", "By Löwdin's projections, Sb's p orbital along the axis of Vzz holds 1.09 electrons, and the two across it 1.13 each on average. These counts move charge from anions to cations, so they compare only between sites with like neighbours, and to about 0.03 electron. In our tests an imbalance of under 0.2 electron followed the gradient poorly.", "At Ru2, a coarser mesh of k-points may change the gradient by up to a quarter, or by 0.04 × 10²¹ V/m² where it is small.", "The remaining notes are on the crystal's structure and ground state.", "Spin–orbit coupling takes the ground state's density of states at the Fermi level from 0.88 to 1.29 per eV per atom. So large a change may come from a sharp peak, and is then unreliable."]}, "run_times": {"this_property": ["r²SCAN single point with electric field gradients, 2 runs (17 atoms, spin-polarised): 46 s (7×7×7 k-mesh) and 64 s (9×9×9 k-mesh) on 16 vCPUs (AMD EPYC).", "r²SCAN single point (17 atoms, 256 k-points, spin-polarised): 47 s on 16 vCPUs (AMD EPYC).", "Together these used 42 vCPU-minutes."]}}